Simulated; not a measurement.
{"formula": "ZrAgAu6", "space_group": "C2/m", "property": "orbital make-up of the electronic states", "method": {"name": "r²SCAN, with Löwdin's projections of the states", "program": "our DFT code", "known_error": "In our tests on 61 crystals, our DFT code and VASP agreed within 0.05 eV on a centre and 1 point on a share nine times in ten, but another choice of orbitals often changes a share by 10 to 60% of itself, and typically moves a centre by 0.1 eV, or by 0.3 for an early metal's d and 0.7 for a metal's p."}, "notes": ["Our DFT code projects the states on free atoms' orbitals, made orthogonal by Löwdin's method, and our own script averages over energy, so counts and shares are approximate.", "A shell's centre is the mean energy of the middle 80% of its filled states, over all its element's atoms, and its marks are the means around their 10% and 90% points. Its count includes its share of the bonds, so a formally empty shell has one too.", "Energies are from the Fermi level, and states are counted down to −12 eV, or −17 for Zr 4d. A shell may have gaps between its marks, so its centre is a mean and needn't be a level. Weight in a distant band can pull a mark far out, and the centre too.", "Densities of states are of both spins, and are converged to about 5%, except beside narrow peaks and in dips. Those at the Fermi level are averaged over about 0.1 eV, so beside a steep edge they take in its tail.", "These states are calculated without spin–orbit coupling, which would split Au 5d."], "caution": "Some of these results are doubtful; see the notes after them.", "values": {"filled_shells": {"Zr 4d": {"electrons_per_atom": 3.1, "centre_eV": -3.14, "lower_mark_eV": -6.7, "upper_mark_eV": -0.3}, "Ag 4d": {"electrons_per_atom": 9.9, "centre_eV": -4.48, "lower_mark_eV": -6.2, "upper_mark_eV": -3.0}, "Au 5d": {"electrons_per_atom": 9.7, "centre_eV": -4.66, "lower_mark_eV": -6.5, "upper_mark_eV": -2.8}}, "states_at_the_fermi_level_per_eV_per_atom": 0.38, "mean_states_per_eV_per_atom_in_ranges_from_the_fermi_level": {"−1.5 to 0 eV": 0.35, "−0.3 to 0 eV": 0.42, "0 to 0.3 eV": 0.34, "0 to 1.5 eV": 0.36}, "shares_at_the_fermi_level_percent": {"Zr 4d": 39, "Au 5d": 18, "Ag 4d": 2, "the rest": 41}, "states_at_the_fermi_level_per_eV_per_atom_of_its_element": {"Zr 4d": 1.17, "Ag 4d": 0.047, "Au 5d": 0.092}}, "structure": {"cell": {"a": 9.182, "b": 4.178, "c": 8.432, "beta": 117.75}, "sites": [["Zr", "2a", 0, 0, 0], ["Ag", "2c", 0, 0, 0.5], ["Au", "4i", 0.2481, 0, 0.3747], ["Au", "4i", 0.2498, 0, 0.8753], ["Au", "4i", 0.4977, 0, 0.751]], "relaxed_in": "r²SCAN", "starting_structure": "a calculated one from the Alexandria database"}, "ground_state": {"method": "r²SCAN", "program": "our DFT code", "energy_above_hull_meV_per_atom": 30, "magnetic_order": "none"}, "notes_on_the_results": {"notes": ["Within 1.5 eV of the Fermi level the density of states, per eV and atom and averaged over about 0.1 eV, is highest (0.50) at +1.05 eV. Within 1.5 eV of the Fermi level it is lowest (0.25) at −1.40 eV.", "The rest of the states lies in shells that aren't named, such as most elements' outer s, or in no orbital, as between the atoms. At the Fermi level it is so large that the named shells are a poor description. Most metals' empty p shells aren't projected on, so their neighbours' counts and shares take in part of that weight."]}, "run_times": {"this_property": ["Our DFT code, r²SCAN single point with density of states (8 atoms, 10×10×10 k-mesh, 18×18×18 k-mesh for the density of states): 85 s on 16 vCPUs (AMD EPYC)."]}}